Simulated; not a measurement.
{"formula": "K3Tl5Br8", "space_group": "R-3m", "property": "effective masses", "method": {"name": "r²SCAN+rVV10 without spin–orbit coupling or phonons, as the bare bands' conductivity masses, averaged over each edge's carriers at 300 K", "program": "The DFT code and BoltzTraP2 26.3.1", "known_error": "Without spin–orbit coupling, masses in compounds of Tl, Pb, Bi, Po or At can be far off, and in our tests on two lead chalcogenides were about four times the measured ones or more."}, "notes": ["A carrier's mass is the harmonic mean over directions.", "The distance to the next band is the least at one k-point, among the states within 0.1 eV of the edge.", "Spin–orbit coupling on its heavy atoms can change the masses markedly.", "The remaining notes are on the crystal's structure and ground state.", "Without spin–orbit coupling, the gap in r²SCAN+rVV10 of a halide of Tl or Pb is typically about 10% too narrow.", "With spin–orbit coupling a gap in r²SCAN+rVV10 is usually too narrow, so it needn't be nearer the real one than the gap without."], "values": {"electron_mass_mₑ": 0.51, "electron_masses_by_direction_mₑ": {"in the ab plane": 0.5, "along c": 0.54}, "electron_density_of_states_mass_mₑ": 1.0, "effective_density_of_conduction_states_at_300_K_per_cm3": 2.7e+19, "conduction_bottom_at": "Γ", "distance_to_the_next_conduction_band_eV": 0.0, "hole_mass_mₑ": 0.42, "hole_masses_by_direction_mₑ": {"in the ab plane": 0.42, "along c": 0.41}, "hole_density_of_states_mass_mₑ": 0.4, "effective_density_of_valence_states_at_300_K_per_cm3": 6.3e+18, "valence_top_at": "Γ", "distance_to_the_next_valence_band_eV": 1.16}, "structure": {"cell": {"a": 9.285, "c": 22.937}, "sites": [["K", "9d", 0.5, 0, 0.5], ["Tl", "3a", 0, 0, 0], ["Tl", "3b", 0, 0, 0.5], ["Tl", "9e", 0.5, 0, 0], ["Br", "6c", 0, 0, 0.2478], ["Br", "18h", 0.165, 0.835, 0.085]], "relaxed_in": "r²SCAN+rVV10", "starting_structure": "a calculated one from the Alexandria database"}, "ground_state": {"method": "r²SCAN+rVV10", "program": "dft", "energy_above_hull_meV_per_atom": 23, "magnetic_order": "none"}, "notes_on_the_results": {"notes": ["Two bands meet at the conduction bottom, to within 5 meV."]}, "run_times": {"this_property": ["r²SCAN+rVV10 single point with band energies, 6 runs (16 atoms, 16 k-points): from 7 s (bands at 16 k-points) to 33 s (bands at 320 k-points) on 16 vCPUs (AMD EPYC), summing to 1.8 min.", "BoltzTraP2, band interpolation and Boltzmann transport (16 atoms, 5 bands, 422 irreducible k-points): 7 s on 4 vCPUs (AMD EPYC).", "Together these used 29 vCPU-minutes."]}}